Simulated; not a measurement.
{"formula": "Ag2AuZn4", "space_group": "Cmmm", "property": "optical response and colour of a metal", "method": {"name": "r²SCAN", "program": "dft", "known_error": "In our tests on 21 metals, its reflectance near 633 nm missed the measured one by 4 percentage points in the median, but by 19 to 28 in copper, TiN and AuAl₂, and in an earlier test by 38 in VN."}, "notes": ["The spectrum is that of independent particles, without local fields or spin–orbit coupling. The free electrons' damping isn't calculated, but taken as 0.1 eV. The transitions between bands are smeared by 0.1 eV, and their lifetimes, which would smooth peaks and dips, are left out.", "A reflectance is a flat surface's at normal incidence, and the colour is that of its mirror reflection in daylight. They and ε are means over polarisations. The film is free-standing and has that mean ε, and the sunlight is AM1.5G. The sphere is far smaller than the wavelength, and a value for a range is a mean over photon energy.", "r²SCAN puts the filled d bands of Ag too high, so any transitions from them begin too low, in a true metal by some tenths of an eV.", "The lowest plasmon is taken as the first energy at which ε₁ rises through zero with an ε₂ under 2, or under 5 if that zero is sharp."], "values": {"unscreened_plasma_energy_of_free_electrons_eV": 6.97, "least_unscreened_plasma_energy_over_polarisations_eV": 6.49, "polarisation_of_plasmon_and_onset": "along a", "lowest_plasmon_eV": null, "interband_onset_eV": null, "reflectance_percent": {"450 nm": 65, "550 nm": 72, "633 nm": 80, "650 nm": 80}, "permittivity_at_633_nm": {"ε1": -19, "ε2": 12}, "interband_ε2": {"0.5 eV": 70, "0.75 eV": 49, "1 eV": 42, "1.25 eV": 31, "1.5 eV": 25, "2 eV": 11, "3 eV": 8.0, "5 eV": 4.0}, "plasmonic_quality_−ε1/ε2_at_633_nm": 1.5, "colour_CIELAB": {"L*": 88, "a*": 4, "b*": 7, "C*": 8}, "sunlight_absorbed_by_an_opaque_piece_percent": 23, "daylight_through_a_10_nm_film_percent": 32, "width_of_hyperbolic_range_eV": 0.0, "absorption_of_a_small_sphere_in_water_um2_per_um3": {"400 to 700 nm": 19, "700 to 1350 nm": 2.5}, "mean_interband_ε2_from_800_to_2500_nm": 41}, "structure": {"cell": {"a": 6.203, "b": 8.634, "c": 4.34}, "sites": [["Ag", "4i", 0, 0.2681, 0], ["Au", "2c", 0.5, 0, 0.5], ["Zn", "4f", 0.25, 0.25, 0.5], ["Zn", "4g", 0.2091, 0, 0]], "relaxed_in": "r²SCAN", "starting_structure": "a calculated one from the Alexandria database"}, "ground_state": {"method": "r²SCAN", "program": "dft", "energy_above_hull_meV_per_atom": 60, "magnetic_order": "none"}, "notes_on_the_results": {"notes": ["The free electrons' plasma energy is 6.97 eV (7.2 along a, 6.5 along b and 7.2 along c). The plasmon is given for light polarised along a, where the crystal conducts best. That polarisation's ε₁ first rises through zero at 7.93 eV, but with an ε₂ of 2.2 that is too damped to count as a plasmon. With such a loss a zero counts only if its width is under a fifth of its energy, and this one's width is more than that energy. That polarisation has no plasmon up to 22 eV.", "For light polarised along a, the ε₂ of the transitions between bands is already over 1 at 0.3 eV, the lowest energy that is looked at, so no onset is given.", "At 633 nm, by axis, ε is −19 + 7.3i along a, −20 + 14i along b and −17 + 15i along c. Depending on the polarisation, it reflects 86% along a, 79% along b and 75% along c, a contrast of 11 points.", "The absorption of a small sphere of it in water has no strong, clear peak between 0.5 and 5 eV, but rises to 128 μm² per μm³ by 5 eV. The sphere's plasmon needs ε₁ near −3.5 and a small ε₂.", "From 7.39 eV to 7.92 eV, ε₁ is negative for one polarisation and positive for another. But to count as hyperbolic it has to be larger in size than ε₂ in both, and no such range is 0.05 eV wide. Within that stretch it comes nearest at 7.58 eV, where ε is −0.12 + 2.1i along a, 0.13 + 2.2i along b and −0.10 + 2.2i along c."]}, "run_times": {"this_property": ["r²SCAN single point with independent-particle optics (7 atoms, 490 k-points, 245-point k-mesh for the optics, 91 bands, k·p interpolation between the k-points): 59 s on 4 vCPUs (AMD EPYC)."]}}